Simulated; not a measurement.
{"material": "amorphous Ta₈₅W₁₅ oxide", "family": "optical oxide films and glasses", "design": {"base": "Ta", "second": "W", "second_percent": 15, "third": null, "third_percent": 0, "fourth": null, "fourth_percent": 0}, "nominal_atomic_percent": {"O": 72.03, "Ta": 23.78, "W": 4.2}, "method": "One cell of this glass, which learned potentials quenched from the melt and DFT then relaxed. One cell's values scatter about the glass's. Springs kept the hot anions from pairing. So fast a quench leaves more disorder than a real glass has, and the composition may really crystallise or unmix. VASP then calculated the cells in r²SCAN+rVV10 at one k-point, without spin. A learned potential proposes how the ions follow a strain or a field, and directions in which it slides are pinned. That can leave one cell's modulus a fifth too high. The moduli are Voigt's averages, an upper bound. Neighbours are counted within 1.32 times the cation's usual distance to its three nearest anions, and their means are over the cations. The mean bond length averages each kind of bond's median. The formation energy is from the elements' crystals and molecules, with no correction. The electrons' responses are plain r²SCAN's. The spectrum is of independent electrons on a finer mesh, with the empty bands raised by HSE06's shift. Tauc's line is fitted where α is 30,000 to 200,000 per cm, and no gap is given where it ends well below the cells' lowest transitions. The index is at 633 nm, from ε∞ in a finite field, with that spectrum's dispersion.", "check_against_measurements": {"summary": "Against measurements on dense films and bulk glasses of oxides and oxynitrides, this method's mean error, and its root-mean-square error in a change, were: density 1% low and 5% (45 cases); Young's modulus 18% low and 21% (29 cases); index 1% high and 3% (34 cases); dielectric constant κ 3% low and 37% (76 cases); Tauc gap 13% low and 23% (31 cases, and 1 with no value). Over amorphous materials of all sorts, they were 1% high and 2% for 50 bond lengths, and 1% high and 13% for 53 coordination numbers. No formation energy or thermal conductivity was compared.", "properties": {"density": {"bar": "met", "least_change_taken_as_resolved": "12%"}, "Young's modulus": {"bar": "missed, with an error in a change of 21% (23% among films), against a bar of 11% and 64% for predicting no change", "least_change_taken_as_resolved": "26%"}, "refractive index": {"bar": "missed, with an error in a change of 4.1% among films, against a bar of 3.5% and 19% for predicting no change", "least_change_taken_as_resolved": "7%"}, "dielectric constant κ": {"bar": "missed, with an error in a change of 37% (45% among films), against a bar of 15% and 90% for predicting no change", "least_change_taken_as_resolved": "57%"}, "Tauc gap": {"bar": "missed, with an error in a change of 23%, against a bar of 9% and 39% for predicting no change", "least_change_taken_as_resolved": "26%"}, "mean bond length": {"bar": "missed, with an error in a change of 2.7% among films, against a bar of 2% and 22% for predicting no change", "least_change_taken_as_resolved": "4%"}, "mean coordination number": {"bar": "missed, with an error in a change of 13% (15% among films), against a bar of 10% and 69% for predicting no change", "least_change_taken_as_resolved": "17%"}}}, "atoms_in_the_cell": {"O": 72, "Ta": 24, "W": 4}, "density_g_per_cm3": 7.003, "youngs_modulus_gpa": 71.582, "mean_coordination": 5.5, "mean_bond_length_angstrom": 1.934, "formation_energy_ev_per_atom": -2.873, "static_dielectric_constant": 15.965, "refractive_index": 2.052, "tauc_gap_ev": 4.314, "bulk_modulus_gpa": 53.538, "shear_modulus_gpa": 28.024, "electronic_dielectric_constant": 4.026, "hse06_gap_between_levels_at_gamma_ev": 4.26, "failures": [], "structure_from_the_learned_potential": {"cubic_cell_side_angstrom": 11.481, "positions_angstrom": {"O": [[5.065, 10.747, 11.041], [5.97, 1.084, 7.738], [5.409, 5.692, 10.448], [8.902, 6.328, 6.581], [3.461, 9.179, 8.952], [0.882, 10.828, 4.407], [10.017, 6.703, 4.186], [1.037, 4.489, 5.963], [2.646, 7.919, 6.275], [3.696, 7.905, 11.297], [10.241, 0.335, 0.577], [5.235, 2.04, 5.192], [10.274, 1.291, 3.467], [4.984, 8.008, 4.959], [2.916, 10.109, 1.201], [3.825, 3.329, 7.111], [1.509, 6.614, 4.004], [11.332, 4.537, 3.251], [6.694, 3.769, 0.586], [10.032, 6.088, 1.649], [9.715, 10.101, 3.727], [2.782, 9.083, 3.777], [9.625, 3.935, 5.567], [10.054, 7.369, 8.811], [0.731, 2.805, 1.547], [10.479, 1.412, 9.627], [3.649, 5.546, 5.172], [7.841, 0.6, 10.9], [7.793, 5.043, 2.842], [6.275, 7.141, 1.082], [1.412, 7.204, 8.73], [6.782, 9.881, 1.064], [7.579, 5.676, 8.761], [10.562, 4.944, 10.85], [8.56, 8.775, 6.222], [10.904, 9.696, 6.599], [5.842, 1.514, 2.179], [3.914, 6.849, 2.547], [1.309, 1.057, 8.021], [4.011, 4.694, 0.745], [7.469, 7.396, 4.218], [8.599, 11.112, 8.424], [6.407, 8.218, 9.947], [6.799, 9.932, 4.03], [10.765, 1.217, 5.884], [4.141, 6.436, 8.283], [1.36, 2.123, 10.716], [7.935, 2.259, 6.664], [9.839, 3.002, 1.345], [3.463, 0.214, 3.387], [0.941, 0.403, 2.061], [6.329, 7.529, 7.184], [6.396, 10.214, 6.585], [0.61, 9.207, 2.209], [7.947, 0.313, 2.018], [1.369, 4.957, 0.698], [8.566, 8.35, 1.869], [11.413, 6.951, 6.26], [8.561, 0.179, 5.454], [9.55, 4.309, 8.449], [11.26, 10.579, 9.771], [5.499, 1.757, 11.085], [8.442, 6.708, 11.032], [3.322, 2.352, 1.689], [5.251, 3.802, 3.188], [2.776, 2.84, 4.288], [5.915, 3.465, 8.851], [3.47, 3.34, 10.272], [6.598, 4.416, 6.444], [2.25, 11.132, 10.269], [8.847, 9.518, 10.761], [7.961, 2.506, 3.746]], "Ta": [[7.58, 8.362, 0.036], [6.022, 6.745, 8.869], [10.708, 10.929, 5.18], [6.712, 8.546, 5.552], [9.511, 11.301, 10.151], [0.119, 5.696, 4.696], [2.435, 3.372, 0.426], [4.554, 6.533, 0.767], [8.072, 10.12, 2.751], [3.371, 7.361, 4.293], [8.678, 6.677, 2.927], [11.045, 4.558, 1.28], [7.462, 0.147, 7.057], [3.483, 9.867, 10.896], [9.177, 2.11, 5.103], [10.076, 7.956, 6.984], [2.811, 4.012, 5.685], [5.317, 3.602, 10.594], [9.434, 5.81, 9.697], [5.66, 2.783, 6.906], [6.421, 0.396, 0.573], [4.234, 1.834, 3.369], [6.829, 3.438, 2.437], [8.443, 4.625, 6.946]], "W": [[1.817, 10.281, 2.741], [2.875, 7.727, 8.028], [0.815, 0.759, 9.617], [10.922, 1.459, 1.79]]}}, "structure_relaxed_by_dft": {"cubic_cell_side_angstrom": 11.389, "positions_angstrom": {"O": [[5.049, 10.757, 11.038], [6.011, 1.261, 7.811], [5.532, 5.697, 10.466], [8.712, 6.426, 6.348], [3.262, 8.862, 9.022], [0.917, 10.729, 4.378], [9.812, 6.63, 3.901], [0.845, 4.442, 5.868], [2.658, 7.683, 6.263], [3.947, 7.847, 0.004], [10.235, 0.152, 0.496], [5.158, 1.994, 5.258], [10.244, 1.2, 3.404], [5.038, 7.718, 4.951], [2.858, 9.926, 1.192], [3.637, 3.243, 7.165], [1.485, 6.482, 3.924], [11.151, 4.518, 3.103], [6.585, 3.961, 0.8], [9.412, 5.556, 1.543], [9.606, 10.0, 3.769], [2.828, 8.855, 3.792], [9.553, 4.09, 5.392], [10.056, 7.412, 8.626], [0.742, 2.73, 1.658], [10.468, 1.459, 9.495], [3.519, 5.277, 5.152], [7.845, 0.553, 10.827], [7.281, 5.186, 3.332], [6.562, 6.968, 1.281], [1.389, 6.658, 8.61], [6.729, 9.717, 1.091], [7.59, 5.689, 8.573], [10.584, 4.965, 10.675], [8.351, 8.907, 6.212], [10.758, 9.738, 6.539], [5.832, 1.486, 2.276], [4.049, 6.619, 2.611], [1.433, 1.151, 7.912], [3.992, 4.652, 0.72], [7.498, 7.977, 3.89], [8.521, 11.125, 8.288], [6.333, 8.19, 9.935], [6.555, 10.184, 4.078], [10.752, 1.361, 5.782], [4.172, 6.223, 8.264], [1.323, 2.05, 10.728], [7.913, 2.428, 6.542], [9.814, 2.753, 1.054], [3.46, 0.052, 3.372], [1.01, 0.275, 1.981], [6.225, 7.694, 7.215], [6.158, 10.311, 6.565], [0.608, 8.989, 2.297], [7.951, 0.183, 2.043], [1.323, 4.861, 0.7], [8.74, 8.32, 1.696], [11.247, 7.051, 6.014], [8.524, 0.319, 5.393], [9.53, 4.347, 8.201], [11.24, 10.517, 9.525], [5.679, 1.862, 11.099], [8.441, 6.678, 10.781], [3.303, 2.249, 1.731], [4.97, 3.693, 3.279], [2.616, 2.571, 4.345], [5.817, 3.622, 8.809], [3.468, 3.209, 10.231], [6.419, 4.495, 6.371], [2.324, 11.048, 10.151], [8.862, 9.443, 10.498], [8.023, 2.577, 3.582]], "Ta": [[7.674, 8.334, 11.369], [6.022, 6.736, 8.783], [10.618, 10.948, 5.102], [6.566, 8.728, 5.478], [9.489, 11.272, 9.997], [11.371, 5.671, 4.575], [2.415, 3.301, 0.483], [4.789, 6.43, 0.844], [7.93, 9.874, 2.835], [3.378, 7.094, 4.305], [8.367, 6.612, 2.736], [10.872, 4.367, 1.183], [7.365, 0.276, 6.958], [3.524, 9.772, 10.855], [9.172, 2.221, 5.021], [9.911, 7.996, 6.826], [2.585, 3.801, 5.696], [5.268, 3.634, 10.605], [9.488, 5.807, 9.481], [5.505, 2.887, 6.939], [6.468, 0.384, 0.673], [4.181, 1.713, 3.422], [6.635, 3.528, 2.608], [8.299, 4.694, 6.785]], "W": [[1.839, 10.061, 2.803], [2.811, 7.411, 8.018], [0.892, 0.751, 9.482], [10.91, 1.294, 1.722]]}}, "run_times": ["melt and quench on the learned potential PET-MAD-S 1.6, 6 runs (100 to 104 atoms): 4,443 to 10,990 s each on 4 vCPUs (AMD EPYC, Intel Xeon).", "r²SCAN+rVV10 relaxation in VASP, 6 runs (100 to 104 atoms): 569 to 2,565 s each on 16 vCPUs (Intel Xeon).", "r²SCAN response to a field in VASP, 4 runs (100 to 104 atoms): 1,861 to 3,701 s each on 16 vCPUs (AMD EPYC, Intel Xeon).", "r²SCAN response to a field in VASP (again, by damped steps, as the Born charges had missed their sum rule), 3 runs (100 to 104 atoms): 2,535 to 6,365 s each on 16 vCPUs (AMD EPYC).", "r²SCAN+rVV10 force constants in VASP, 4 runs (100 to 104 atoms): 573 to 990 s each on 16 vCPUs (AMD EPYC, Intel Xeon).", "r²SCAN+rVV10 elastic constants in VASP, 6 runs (100 to 104 atoms): 795 to 1,537 s each on 16 vCPUs (AMD EPYC, Intel Xeon).", "HSE06 levels in VASP, 4 runs (100 to 104 atoms): 262 to 380 s each on 16 vCPUs (AMD EPYC, Intel Xeon).", "r²SCAN optical spectrum in VASP, 4 runs (100 to 104 atoms): 622 to 980 s each on 16 vCPUs (AMD EPYC, Intel Xeon)."]}